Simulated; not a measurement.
{"formula": "Bi2ZrF11", "space_group": "Ibam", "property": "plasma frequency and Fermi velocity", "method": {"name": "r²SCAN", "program": "The DFT code and BoltzTraP2 26.3.1", "known_error": "In our tests on 28 metals, its plasma frequencies missed the measured ones by 13% in the median and were mostly too high, most of all in the magnets Fe and FeSn, at 1.7 and 2.6 times the measured."}, "notes": ["BoltzTraP2 interpolated the bands from 1408 irreducible k-points. The sums over the Fermi surface are at 300 K, without spin–orbit coupling. The plasma frequency is Drude's, unscreened. All electrons are taken to have one mean free path λ, which isn't calculated. Correlations that make electrons heavier are left out."], "caution": "The crystal's structure or ground state is in some doubt; see the notes after the results.", "structure": {"cell": {"a": 8.164, "b": 10.231, "c": 10.512}, "sites": [["Bi", "8j", 0.1447, 0.316, 0], ["Zr", "4a", 0, 0, 0.25], ["F", "4d", 0.5, 0, 0], ["F", "8j", 0.1299, 0.7153, 0], ["F", "16k", 0.0948, 0.1699, 0.1509], ["F", "16k", 0.1944, 0.0642, 0.363]], "relaxed_in": "r²SCAN", "starting_structure": "a calculated one from the Alexandria database"}, "values": {"plasma_frequency_eV": 1.5, "rms_fermi_velocity_1e5_m_per_s": 2.41, "resistivity_times_mean_free_path_1e-16_ohm_m2": 56.0, "lowest_plasma_frequency_eV": 0.31, "highest_plasma_frequency_eV": 1.87, "resistivity_times_mean_free_path_along_best_axis_1e-16_ohm_m2": 34.7, "resistivity_times_mean_free_path_along_worst_axis_1e-16_ohm_m2": null}, "ground_state": {"method": "r²SCAN", "program": "dft", "energy_above_hull_meV_per_atom": 83, "magnetic_order": "none"}, "notes_on_the_results": {"notes": ["The plasma frequency is 1.87 eV along a, 1.76 along b and 0.31 along c, with a root mean square of 1.50. On their own k-mesh, these sums have 0.23 states per eV and atom at the Fermi level.", "The resistivity times λ is 34.7 × 10⁻¹⁶ Ω m² along a, 42.0 along b and 1100 along c, with a harmonic mean of 56.0. A product of over 999 isn't given as a value, since it is only rough, and the k-mesh's noise can make it far too low.", "The remaining notes are on the crystal's structure and ground state.", "The ground state's Fermi level lies about 0.6 eV below a gap of about 4.4 eV, with 2 holes between them for every 28 atoms.", "By the formula's charges, its Bi has a partly filled s shell, so in the real crystal those ions may split into two valences and open a gap. In our tests BaBiO₃, SrBiO₃ and BiO₂ were metals with one Bi site, but had gaps in lower forms with two."]}, "run_times": {"this_property": ["r²SCAN single point with band energies, 11 runs (28 atoms, 96 k-points): from 16 s (bands at 38 k-points) to 64 s (bands at 469 k-points) on 16 vCPUs (AMD EPYC), summing to 7.4 min.", "BoltzTraP2, band interpolation and Boltzmann transport, 5 runs (28 atoms, 3 bands): from 3 s (38 irreducible k-points) to 14 s (1,408 irreducible k-points) on 4 vCPUs (AMD EPYC), summing to 27 s.", "Together these used 2.0 vCPU-hours."]}}